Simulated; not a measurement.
{"material": "amorphous Sn₀.₈Si₀.₂O₂ on GaN", "family": "amorphous insulators on GaN and silicon carbide", "design": {"channel": "GaN", "host": "Sn", "guest": "Si", "share": 0.2, "nitrogen": 0}, "what": "one periodic stack of amorphous Sn₀.₈Si₀.₂O₂ and GaN(0001), with two interfaces", "formula": "Ga120Sn32H18N120O89Si8", "method": "Quenched from the melt with the learned potential PET-MAD, and partly relaxed in r²SCAN with the channel's inner planes held. The barriers use this stack's line-up, HSE06 edges for the channel, and dielectric-dependent PBE0 edges for the vibrating glass. The channel is two mirrored halves, whose backs are capped with hydrogen and face each other across a gap.", "check_against_measurements": {"summary": "Barriers for holes were compared with 18 photoemission values from three groups, mostly of simple oxides on GaN. A change of insulator within one group's values was 0.63 eV off, against 1.03 eV for predicting no change, but among the metal oxides alone it was hardly better than predicting no change. Barriers for electrons failed the same check (1.6 eV off, no better than no change), and oxynitrides, the interface's own dipole and the other properties are unchecked.", "properties": {"barrier for holes": {"bar": "missed, with an error in a change of 0.63 eV, where 0.5 was allowed and predicting no change gives 1.03", "least_change_taken_as_resolved": "0.65 eV"}}, "failed": {"barrier for electrons": "an error in a change of 1.63 eV, against a bar of 0.50 and 1.60 for predicting no change"}}, "known_limit": "Against 12 measured cases on GaN and SiC, ten of this method's conduction edges were within about 0.8 eV, as often high as low. MgO's was about 3 eV too low, and that of an oxide of Al and Ti 1.5 eV too high. So a change in the barrier for electrons between insulators was no better than predicting none.", "caveats": ["By our own rule, a cell is partly crystallised if its cations' strongest Bragg peak is over half a perfect crystal's. Glassy ones have 0.15 to 0.4 of it, and some lie between.", "The hybrid's gaps of these glasses can miss those of real films by about 2 eV either way. Silica's is 9.9 eV against a measured 8.9 (Afanas'ev and Stesmans, 2000), and MgO's barriers on GaN are 2.3 eV for holes and 0.1 for electrons, against a measured 1.2 and 2.8 (Supardan and colleagues, 2019)."], "quench_ps": 13.8, "partly_crystallised": false, "strongest_bragg_peak_of_the_cations": 0.246, "barriers_ev": {"electrons": -0.159, "holes": 1.068}, "r2scan_gap_at_one_k_point_ev": 2.029, "largest_force_left_ev_angstrom": 0.147, "structure_from_learned_potential": {"lattice_angstrom": [[9.567, 5.524, 0.0], [-9.567, 5.524, 0.0], [0.0, 0.0, 49.11]], "sites_fractional": [["Ga", 0.0044, 0.509, 0.5721], ["Ga", 0.1709, 0.8387, 0.5706], ["Ga", 0.002, 0.0033, 0.5706], ["Ga", 0.1664, 0.3345, 0.5693], ["Ga", 0.3358, 0.6694, 0.5709], ["Ga", 0.3368, 0.1711, 0.5719], ["Ga", 0.504, 0.504, 0.5702], ["Ga", 0.6691, 0.8385, 0.5708], ["Ga", 0.5027, 0.0057, 0.5727], ["Ga", 0.6696, 0.3388, 0.572], ["Ga", 0.8364, 0.6722, 0.57], ["Ga", 0.8337, 0.1698, 0.572], ["N", 0.1717, 0.6723, 0.5577], ["N", 0.3384, 0.0049, 0.5583], ["N", 0.1688, 0.1686, 0.558], ["N", 0.335, 0.5017, 0.5578], ["N", 0.5017, 0.8384, 0.5589], ["N", 0.5022, 0.3368, 0.558], ["N", 0.6702, 0.6735, 0.5574], ["N", 0.8351, 0.004, 0.5579], ["N", 0.6679, 0.1699, 0.5589], ["N", 0.8382, 0.506, 0.5581], ["N", 0.0037, 0.8382, 0.5578], ["N", 0.9986, 0.3382, 0.5585], ["Ga", 0.1671, 0.6672, 0.5184], ["Ga", 0.3345, 0.0008, 0.5188], ["Ga", 0.1673, 0.1665, 0.5184], ["Ga", 0.3338, 0.5003, 0.5183], ["Ga", 0.5001, 0.8344, 0.5188], ["Ga", 0.5003, 0.3334, 0.5186], ["Ga", 0.6673, 0.6677, 0.5181], ["Ga", 0.8335, 0.0006, 0.5185], ["Ga", 0.6667, 0.167, 0.5191], ["Ga", 0.8341, 0.5005, 0.5186], ["Ga", 0.0006, 0.8339, 0.5183], ["Ga", 0.999, 0.334, 0.5187], ["N", 0.0, 0.5, 0.5054], ["N", 0.1667, 0.8333, 0.5054], ["N", 0.0, 0.0, 0.5054], ["N", 0.1667, 0.3333, 0.5054], ["N", 0.3333, 0.6667, 0.5054], ["N", 0.3333, 0.1667, 0.5054], ["N", 0.5, 0.5, 0.5054], ["N", 0.6667, 0.8333, 0.5054], ["N", 0.5, 0.0, 0.5054], ["N", 0.6667, 0.3333, 0.5054], ["N", 0.8333, 0.6667, 0.5054], ["N", 0.8333, 0.1667, 0.5054], ["Ga", 0.0, 0.5, 0.4656], ["Ga", 0.1667, 0.8333, 0.4656], ["Ga", 0.0, 0.0, 0.4656], ["Ga", 0.1667, 0.3333, 0.4656], ["Ga", 0.3333, 0.6667, 0.4656], ["Ga", 0.3333, 0.1667, 0.4656], ["Ga", 0.5, 0.5, 0.4656], ["Ga", 0.6667, 0.8333, 0.4656], ["Ga", 0.5, 0.0, 0.4656], ["Ga", 0.6667, 0.3333, 0.4656], ["Ga", 0.8333, 0.6667, 0.4656], ["Ga", 0.8333, 0.1667, 0.4656], ["N", 0.1667, 0.6667, 0.4525], ["N", 0.3333, 1.0, 0.4525], ["N", 0.1667, 0.1667, 0.4525], ["N", 0.3333, 0.5, 0.4525], ["N", 0.5, 0.8333, 0.4525], ["N", 0.5, 0.3333, 0.4525], ["N", 0.6667, 0.6667, 0.4525], ["N", 0.8333, 1.0, 0.4525], ["N", 0.6667, 0.1667, 0.4525], ["N", 0.8333, 0.5, 0.4525], ["N", 0.0, 0.8333, 0.4525], ["N", 1.0, 0.3333, 0.4525], ["Ga", 0.1667, 0.6667, 0.4127], ["Ga", 0.3333, 1.0, 0.4127], ["Ga", 0.1667, 0.1667, 0.4127], ["Ga", 0.3333, 0.5, 0.4127], ["Ga", 0.5, 0.8333, 0.4127], ["Ga", 0.5, 0.3333, 0.4127], ["Ga", 0.6667, 0.6667, 0.4127], ["Ga", 0.8333, 1.0, 0.4127], ["Ga", 0.6667, 0.1667, 0.4127], ["Ga", 0.8333, 0.5, 0.4127], ["Ga", 0.0, 0.8333, 0.4127], ["Ga", 1.0, 0.3333, 0.4127], ["N", 0.0, 0.5, 0.3996], ["N", 0.1667, 0.8333, 0.3996], ["N", 0.0, 0.0, 0.3996], ["N", 0.1667, 0.3333, 0.3996], ["N", 0.3333, 0.6667, 0.3996], ["N", 0.3333, 0.1667, 0.3996], ["N", 0.5, 0.5, 0.3996], ["N", 0.6667, 0.8333, 0.3996], ["N", 0.5, 0.0, 0.3996], ["N", 0.6667, 0.3333, 0.3996], ["N", 0.8333, 0.6667, 0.3996], ["N", 0.8333, 0.1667, 0.3996], ["Ga", 0.0, 0.5, 0.3598], ["Ga", 0.1667, 0.8333, 0.3598], ["Ga", 0.0, 0.0, 0.3598], ["Ga", 0.1667, 0.3333, 0.3598], ["Ga", 0.3333, 0.6667, 0.3598], ["Ga", 0.3333, 0.1667, 0.3598], ["Ga", 0.5, 0.5, 0.3598], ["Ga", 0.6667, 0.8333, 0.3598], ["Ga", 0.5, 0.0, 0.3598], ["Ga", 0.6667, 0.3333, 0.3598], ["Ga", 0.8333, 0.6667, 0.3598], ["Ga", 0.8333, 0.1667, 0.3598], ["N", 0.1667, 0.6667, 0.3468], ["N", 0.3333, 1.0, 0.3468], ["N", 0.1667, 0.1667, 0.3468], ["N", 0.3333, 0.5, 0.3468], ["N", 0.5, 0.8333, 0.3468], ["N", 0.5, 0.3333, 0.3468], ["N", 0.6667, 0.6667, 0.3468], ["N", 0.8333, 1.0, 0.3468], ["N", 0.6667, 0.1667, 0.3468], ["N", 0.8333, 0.5, 0.3468], ["N", 0.0, 0.8333, 0.3468], ["N", 1.0, 0.3333, 0.3468], ["H", 0.3333, 1.0, 0.326], ["H", 0.1667, 0.1667, 0.326], ["H", 0.3333, 0.5, 0.326], ["H", 0.5, 0.8333, 0.326], ["H", 0.6667, 0.6667, 0.326], ["H", 0.6667, 0.1667, 0.326], ["H", 0.8333, 0.5, 0.326], ["H", 0.0, 0.8333, 0.326], ["H", 1.0, 0.3333, 0.326], ["Ga", 0.0035, 0.4949, 0.0011], ["Ga", 0.1692, 0.8275, 0.9984], ["Ga", 0.9995, 0.9943, 0.9989], ["Ga", 0.1641, 0.3229, 0.0012], ["Ga", 0.3344, 0.6651, 0.0019], ["Ga", 0.3397, 0.1675, 0.998], ["Ga", 0.5002, 0.4955, 0.0017], ["Ga", 0.668, 0.8287, 0.0008], ["Ga", 0.5066, 0.997, 0.9987], ["Ga", 0.6653, 0.3327, 0.9986], ["Ga", 0.8354, 0.662, 0.0002], ["Ga", 0.8292, 0.1585, 0.9975], ["N", 0.1671, 0.6636, 0.0142], ["N", 0.3372, 0.9965, 0.0108], ["N", 0.1681, 0.1584, 0.0124], ["N", 0.3299, 0.4945, 0.0132], ["N", 0.5027, 0.8309, 0.0136], ["N", 0.501, 0.3294, 0.0146], ["N", 0.67, 0.6643, 0.0133], ["N", 0.8347, 0.9976, 0.0129], ["N", 0.6684, 0.1656, 0.0116], ["N", 0.8354, 0.496, 0.0126], ["N", 0.0037, 0.8307, 0.0123], ["N", 0.9956, 0.3235, 0.0127], ["Ga", 0.1665, 0.6668, 0.0532], ["Ga", 0.334, 0.9999, 0.0516], ["Ga", 0.1673, 0.165, 0.0523], ["Ga", 0.3329, 0.4992, 0.053], ["Ga", 0.5006, 0.8336, 0.0531], ["Ga", 0.5001, 0.3322, 0.0531], ["Ga", 0.6674, 0.6666, 0.0529], ["Ga", 0.8341, 0.0005, 0.0524], ["Ga", 0.6673, 0.167, 0.0519], ["Ga", 0.833, 0.4991, 0.0525], ["Ga", 0.001, 0.8335, 0.0523], ["Ga", 0.9987, 0.3314, 0.0526], ["N", 0.0, 0.5, 0.0659], ["N", 0.1667, 0.8333, 0.0659], ["N", 0.0, 0.0, 0.0659], ["N", 0.1667, 0.3333, 0.0659], ["N", 0.3333, 0.6667, 0.0659], ["N", 0.3333, 0.1667, 0.0659], ["N", 0.5, 0.5, 0.0659], ["N", 0.6667, 0.8333, 0.0659], ["N", 0.5, 0.0, 0.0659], ["N", 0.6667, 0.3333, 0.0659], ["N", 0.8333, 0.6667, 0.0659], ["N", 0.8333, 0.1667, 0.0659], ["Ga", 0.0, 0.5, 0.1058], ["Ga", 0.1667, 0.8333, 0.1058], ["Ga", 0.0, 0.0, 0.1058], ["Ga", 0.1667, 0.3333, 0.1058], ["Ga", 0.3333, 0.6667, 0.1058], ["Ga", 0.3333, 0.1667, 0.1058], ["Ga", 0.5, 0.5, 0.1058], ["Ga", 0.6667, 0.8333, 0.1058], ["Ga", 0.5, 0.0, 0.1058], ["Ga", 0.6667, 0.3333, 0.1058], ["Ga", 0.8333, 0.6667, 0.1058], ["Ga", 0.8333, 0.1667, 0.1058], ["N", 0.1667, 0.6667, 0.1188], ["N", 0.3333, 1.0, 0.1188], ["N", 0.1667, 0.1667, 0.1188], ["N", 0.3333, 0.5, 0.1188], ["N", 0.5, 0.8333, 0.1188], ["N", 0.5, 0.3333, 0.1188], ["N", 0.6667, 0.6667, 0.1188], ["N", 0.8333, 1.0, 0.1188], ["N", 0.6667, 0.1667, 0.1188], ["N", 0.8333, 0.5, 0.1188], ["N", 0.0, 0.8333, 0.1188], ["N", 1.0, 0.3333, 0.1188], ["Ga", 0.1667, 0.6667, 0.1587], ["Ga", 0.3333, 1.0, 0.1587], ["Ga", 0.1667, 0.1667, 0.1587], ["Ga", 0.3333, 0.5, 0.1587], ["Ga", 0.5, 0.8333, 0.1587], ["Ga", 0.5, 0.3333, 0.1587], ["Ga", 0.6667, 0.6667, 0.1587], ["Ga", 0.8333, 1.0, 0.1587], ["Ga", 0.6667, 0.1667, 0.1587], ["Ga", 0.8333, 0.5, 0.1587], ["Ga", 0.0, 0.8333, 0.1587], ["Ga", 1.0, 0.3333, 0.1587], ["N", 0.0, 0.5, 0.1717], ["N", 0.1667, 0.8333, 0.1717], ["N", 0.0, 0.0, 0.1717], ["N", 0.1667, 0.3333, 0.1717], ["N", 0.3333, 0.6667, 0.1717], ["N", 0.3333, 0.1667, 0.1717], ["N", 0.5, 0.5, 0.1717], ["N", 0.6667, 0.8333, 0.1717], ["N", 0.5, 0.0, 0.1717], ["N", 0.6667, 0.3333, 0.1717], ["N", 0.8333, 0.6667, 0.1717], ["N", 0.8333, 0.1667, 0.1717], ["Ga", 0.0, 0.5, 0.2115], ["Ga", 0.1667, 0.8333, 0.2115], ["Ga", 0.0, 0.0, 0.2115], ["Ga", 0.1667, 0.3333, 0.2115], ["Ga", 0.3333, 0.6667, 0.2115], ["Ga", 0.3333, 0.1667, 0.2115], ["Ga", 0.5, 0.5, 0.2115], ["Ga", 0.6667, 0.8333, 0.2115], ["Ga", 0.5, 0.0, 0.2115], ["Ga", 0.6667, 0.3333, 0.2115], ["Ga", 0.8333, 0.6667, 0.2115], ["Ga", 0.8333, 0.1667, 0.2115], ["N", 0.1667, 0.6667, 0.2246], ["N", 0.3333, 1.0, 0.2246], ["N", 0.1667, 0.1667, 0.2246], ["N", 0.3333, 0.5, 0.2246], ["N", 0.5, 0.8333, 0.2246], ["N", 0.5, 0.3333, 0.2246], ["N", 0.6667, 0.6667, 0.2246], ["N", 0.8333, 1.0, 0.2246], ["N", 0.6667, 0.1667, 0.2246], ["N", 0.8333, 0.5, 0.2246], ["N", 0.0, 0.8333, 0.2246], ["N", 1.0, 0.3333, 0.2246], ["H", 0.3333, 1.0, 0.2453], ["H", 0.1667, 0.1667, 0.2453], ["H", 0.3333, 0.5, 0.2453], ["H", 0.5, 0.8333, 0.2453], ["H", 0.6667, 0.6667, 0.2453], ["H", 0.6667, 0.1667, 0.2453], ["H", 0.8333, 0.5, 0.2453], ["H", 0.0, 0.8333, 0.2453], ["H", 1.0, 0.3333, 0.2453], ["O", 0.0013, 0.3313, 0.649], ["O", 0.1923, 0.6861, 0.7124], ["O", 0.0536, 0.3445, 0.9165], ["O", 0.8991, 0.6164, 0.7143], ["O", 0.0519, 0.5519, 0.6088], ["Si", 0.7536, 0.4815, 0.723], ["O", 0.1806, 0.639, 0.9191], ["O", 0.844, 0.6827, 0.6079], ["O", 0.9924, 0.1009, 0.8617], ["Sn", 0.8584, 0.8427, 0.6343], ["O", 0.5373, 0.5304, 0.6068], ["O", 0.8619, 0.6759, 0.9623], ["O", 0.6797, 0.9014, 0.8609], ["Sn", 0.8458, 0.9632, 0.8391], ["O", 0.6655, 0.1635, 0.793], ["O", 0.768, 0.3987, 0.7501], ["Si", 0.507, 0.3472, 0.9518], ["O", 0.9918, 0.7856, 0.9158], ["O", 0.5369, 0.8611, 0.9183], ["O", 0.974, 0.6897, 0.7744], ["O", 0.4243, 0.6256, 0.8369], ["O", 0.8527, 0.0993, 0.8134], ["O", 0.1658, 0.4772, 0.8619], ["Sn", 0.9963, 0.6345, 0.9404], ["O", 0.3402, 0.7861, 0.8629], ["Sn", 0.0639, 0.7157, 0.7376], ["O", 0.8429, 0.8336, 0.7569], ["Si", 0.7815, 0.1184, 0.787], ["O", 0.7191, 0.9801, 0.7675], ["O", 0.1443, 0.3252, 0.6066], ["O", 0.6187, 0.7805, 0.7274], ["O", 0.8565, 0.0255, 0.7219], ["O", 0.1086, 0.307, 0.7308], ["Sn", 0.5806, 0.1835, 0.7589], ["O", 0.8677, 0.8179, 0.8215], ["O", 0.8973, 0.4926, 0.9107], ["O", 0.8278, 0.1474, 0.6095], ["O", 0.3424, 0.4922, 0.6487], ["O", 0.5009, 0.4798, 0.9655], ["Sn", 0.8401, 0.8157, 0.9372], ["O", 0.6843, 0.6825, 0.6496], ["O", 0.0264, 0.4978, 0.9636], ["O", 0.9811, 0.9884, 0.9608], ["O", 0.2586, 0.2714, 0.8728], ["O", 0.6793, 0.8345, 0.963], ["Sn", 0.354, 0.8288, 0.9383], ["O", 0.0721, 0.5458, 0.754], ["Sn", 0.9886, 0.1519, 0.9363], ["Sn", 0.176, 0.4911, 0.63], ["Sn", 0.0102, 0.1661, 0.6329], ["O", 0.4071, 0.1463, 0.6656], ["O", 0.1749, 0.8019, 0.9609], ["Si", 0.1268, 0.1192, 0.8785], ["O", 0.3396, 0.1703, 0.6088], ["O", 0.3841, 0.3882, 0.704], ["Sn", 0.6885, 0.5057, 0.6298], ["O", 0.1822, 0.8566, 0.6078], ["Sn", 0.5009, 0.5758, 0.7208], ["O", 0.1384, 0.3049, 0.9633], ["Sn", 0.918, 0.4757, 0.7829], ["Sn", 0.5443, 0.4053, 0.8033], ["Sn", 0.4986, 0.7579, 0.8721], ["Sn", 0.3393, 0.0261, 0.6314], ["Sn", 0.3976, 0.5899, 0.7928], ["O", 0.0726, 0.6672, 0.8655], ["O", 0.7583, 0.508, 0.7992], ["Si", 0.3534, 0.9859, 0.7301], ["O", 0.6851, 0.1558, 0.7249], ["Sn", 0.8088, 0.7086, 0.7878], ["O", 0.9631, 0.3848, 0.7034], ["Sn", 0.1889, 0.5074, 0.7263], ["Sn", 0.3565, 0.3209, 0.6664], ["Sn", 0.9007, 0.2185, 0.7287], ["Sn", 0.1995, 0.488, 0.9434], ["Sn", 0.5591, 0.1634, 0.6922], ["O", 0.4398, 0.1587, 0.7238], ["O", 0.3326, 0.6682, 0.9643], ["O", 0.3622, 0.6138, 0.6988], ["O", 0.5008, 0.5759, 0.8817], ["O", 0.4266, 0.979, 0.7575], ["O", 0.7083, 0.3742, 0.696], ["O", 0.8035, 0.9742, 0.9215], ["O", 0.5904, 0.6076, 0.7893], ["O", 0.5321, 0.9689, 0.961], ["O", 0.5355, 0.3992, 0.8427], ["O", 0.0051, 0.8309, 0.6537], ["Si", 0.7565, 0.9006, 0.7428], ["O", 0.6952, 0.1696, 0.6625], ["O", 0.8367, 0.0022, 0.6514], ["O", 0.37, 0.5329, 0.9235], ["O", 0.6694, 0.6702, 0.9202], ["O", 0.4234, 0.9471, 0.7027], ["O", 0.1535, 0.9938, 0.8676], ["O", 0.3439, 0.3998, 0.8082], ["O", 0.8042, 0.1181, 0.9588], ["O", 0.5126, 0.8272, 0.6548], ["O", 0.2877, 0.6819, 0.7988], ["O", 0.3445, 0.6504, 0.6084], ["Sn", 0.8666, 0.3744, 0.6695], ["O", 0.6896, 0.3569, 0.6081], ["Sn", 0.1552, 0.8445, 0.8876], ["O", 0.1653, 0.1816, 0.6557], ["Sn", 0.3354, 0.7647, 0.6811], ["O", 0.2655, 0.8616, 0.6556], ["O", 0.8715, 0.533, 0.65], ["O", 0.3177, 0.9357, 0.911], ["O", 0.9879, 0.0029, 0.6083], ["O", 0.3721, 0.2, 0.9616], ["Sn", 0.1965, 0.6335, 0.8357], ["Si", 0.6666, 0.9516, 0.9432], ["Si", 0.5145, 0.5401, 0.9151], ["O", 0.3629, 0.5554, 0.7517], ["O", 0.011, 0.499, 0.8177], ["O", 0.8977, 0.26, 0.7698], ["O", 0.6613, 0.8425, 0.6093], ["O", 0.1864, 0.9159, 0.7304], ["O", 0.1585, 0.6085, 0.6591], ["O", 0.6485, 0.348, 0.962], ["Sn", 0.6666, 0.0108, 0.6344], ["O", 0.5545, 0.411, 0.6582], ["O", 0.6421, 0.5259, 0.7317], ["Sn", 0.0688, 0.7085, 0.6381], ["O", 0.4774, 0.2667, 0.7753], ["Sn", 0.5088, 0.6639, 0.6319], ["Sn", 0.3787, 0.4316, 0.851], ["Sn", 0.0446, 0.489, 0.8897], ["O", 0.5085, 0.39, 0.9196], ["O", 0.093, 0.1006, 0.9108], ["O", 0.5064, 0.0136, 0.612]]}, "structure_after_r2scan": {"lattice_angstrom": [[9.567, 5.524, 0.0], [-9.567, 5.524, 0.0], [0.0, 0.0, 49.11]], "sites_fractional": [["Ga", 0.0031, 0.5085, 0.5721], ["Ga", 0.1693, 0.8382, 0.5707], ["Ga", 0.0004, 0.0028, 0.571], ["Ga", 0.165, 0.3342, 0.5698], ["Ga", 0.3341, 0.669, 0.5711], ["Ga", 0.3351, 0.1706, 0.572], ["Ga", 0.5022, 0.5037, 0.5705], ["Ga", 0.6675, 0.8381, 0.5711], ["Ga", 0.5012, 0.0054, 0.5729], ["Ga", 0.6679, 0.3385, 0.5724], ["Ga", 0.8347, 0.6716, 0.5704], ["Ga", 0.8318, 0.1691, 0.5723], ["N", 0.1704, 0.672, 0.5579], ["N", 0.337, 0.0044, 0.5585], ["N", 0.167, 0.1684, 0.5583], ["N", 0.3335, 0.5014, 0.5581], ["N", 0.5004, 0.8382, 0.5591], ["N", 0.5008, 0.3367, 0.5582], ["N", 0.6688, 0.6732, 0.5577], ["N", 0.8337, 0.0036, 0.5582], ["N", 0.6665, 0.1699, 0.5592], ["N", 0.8366, 0.5055, 0.5585], ["N", 0.0019, 0.8377, 0.5581], ["N", 0.9972, 0.3375, 0.5588], ["Ga", 0.1671, 0.6672, 0.5184], ["Ga", 0.3345, 0.0008, 0.5188], ["Ga", 0.1671, 0.1666, 0.5185], ["Ga", 0.3336, 0.5002, 0.5184], ["Ga", 0.5, 0.8344, 0.5189], ["Ga", 0.5002, 0.3335, 0.5187], ["Ga", 0.6672, 0.6678, 0.5183], ["Ga", 0.8334, 0.0006, 0.5186], ["Ga", 0.6665, 0.1671, 0.5192], ["Ga", 0.8339, 0.5004, 0.5188], ["Ga", 0.0002, 0.8339, 0.5184], ["Ga", 0.9988, 0.3339, 0.5188], ["N", 0.0, 0.5, 0.5054], ["N", 0.1667, 0.8333, 0.5054], ["N", 0.0, 0.0, 0.5054], ["N", 0.1667, 0.3333, 0.5054], ["N", 0.3333, 0.6667, 0.5054], ["N", 0.3333, 0.1667, 0.5054], ["N", 0.5, 0.5, 0.5054], ["N", 0.6667, 0.8333, 0.5054], ["N", 0.5, 0.0, 0.5054], ["N", 0.6667, 0.3333, 0.5054], ["N", 0.8333, 0.6667, 0.5054], ["N", 0.8333, 0.1667, 0.5054], ["Ga", 0.0, 0.5, 0.4656], ["Ga", 0.1667, 0.8333, 0.4656], ["Ga", 0.0, 0.0, 0.4656], ["Ga", 0.1667, 0.3333, 0.4656], ["Ga", 0.3333, 0.6667, 0.4656], ["Ga", 0.3333, 0.1667, 0.4656], ["Ga", 0.5, 0.5, 0.4656], ["Ga", 0.6667, 0.8333, 0.4656], ["Ga", 0.5, 0.0, 0.4656], ["Ga", 0.6667, 0.3333, 0.4656], ["Ga", 0.8333, 0.6667, 0.4656], ["Ga", 0.8333, 0.1667, 0.4656], ["N", 0.1667, 0.6667, 0.4525], ["N", 0.3333, 1.0, 0.4525], ["N", 0.1667, 0.1667, 0.4525], ["N", 0.3333, 0.5, 0.4525], ["N", 0.5, 0.8333, 0.4525], ["N", 0.5, 0.3333, 0.4525], ["N", 0.6667, 0.6667, 0.4525], ["N", 0.8333, 1.0, 0.4525], ["N", 0.6667, 0.1667, 0.4525], ["N", 0.8333, 0.5, 0.4525], ["N", 0.0, 0.8333, 0.4525], ["N", 1.0, 0.3333, 0.4525], ["Ga", 0.1667, 0.6667, 0.4127], ["Ga", 0.3333, 1.0, 0.4127], ["Ga", 0.1667, 0.1667, 0.4127], ["Ga", 0.3333, 0.5, 0.4127], ["Ga", 0.5, 0.8333, 0.4127], ["Ga", 0.5, 0.3333, 0.4127], ["Ga", 0.6667, 0.6667, 0.4127], ["Ga", 0.8333, 1.0, 0.4127], ["Ga", 0.6667, 0.1667, 0.4127], ["Ga", 0.8333, 0.5, 0.4127], ["Ga", 0.0, 0.8333, 0.4127], ["Ga", 1.0, 0.3333, 0.4127], ["N", 0.0, 0.5, 0.3996], ["N", 0.1667, 0.8333, 0.3996], ["N", 0.0, 0.0, 0.3996], ["N", 0.1667, 0.3333, 0.3996], ["N", 0.3333, 0.6667, 0.3996], ["N", 0.3333, 0.1667, 0.3996], ["N", 0.5, 0.5, 0.3996], ["N", 0.6667, 0.8333, 0.3996], ["N", 0.5, 0.0, 0.3996], ["N", 0.6667, 0.3333, 0.3996], ["N", 0.8333, 0.6667, 0.3996], ["N", 0.8333, 0.1667, 0.3996], ["Ga", 0.0, 0.5, 0.3598], ["Ga", 0.1667, 0.8333, 0.3598], ["Ga", 0.0, 0.0, 0.3598], ["Ga", 0.1667, 0.3333, 0.3598], ["Ga", 0.3333, 0.6667, 0.3598], ["Ga", 0.3333, 0.1667, 0.3598], ["Ga", 0.5, 0.5, 0.3598], ["Ga", 0.6667, 0.8333, 0.3598], ["Ga", 0.5, 0.0, 0.3598], ["Ga", 0.6667, 0.3333, 0.3598], ["Ga", 0.8333, 0.6667, 0.3598], ["Ga", 0.8333, 0.1667, 0.3598], ["N", 0.1667, 0.6667, 0.3468], ["N", 0.3333, 1.0, 0.3468], ["N", 0.1667, 0.1667, 0.3468], ["N", 0.3333, 0.5, 0.3468], ["N", 0.5, 0.8333, 0.3468], ["N", 0.5, 0.3333, 0.3468], ["N", 0.6667, 0.6667, 0.3468], ["N", 0.8333, 1.0, 0.3468], ["N", 0.6667, 0.1667, 0.3468], ["N", 0.8333, 0.5, 0.3468], ["N", 0.0, 0.8333, 0.3468], ["N", 1.0, 0.3333, 0.3468], ["H", 0.3333, 1.0, 0.326], ["H", 0.1667, 0.1667, 0.326], ["H", 0.3333, 0.5, 0.326], ["H", 0.5, 0.8333, 0.326], ["H", 0.6667, 0.6667, 0.326], ["H", 0.6667, 0.1667, 0.326], ["H", 0.8333, 0.5, 0.326], ["H", 0.0, 0.8333, 0.326], ["H", 1.0, 0.3333, 0.326], ["Ga", 0.0, 0.4953, 0.0015], ["Ga", 0.1657, 0.8275, 0.9991], ["Ga", 0.9964, 0.9946, 0.9989], ["Ga", 0.161, 0.3231, 0.0012], ["Ga", 0.3313, 0.6649, 0.0019], ["Ga", 0.3369, 0.1674, 0.9983], ["Ga", 0.4978, 0.4958, 0.0018], ["Ga", 0.6648, 0.8295, 0.0012], ["Ga", 0.503, 0.9971, 0.9991], ["Ga", 0.6626, 0.3327, 0.9987], ["Ga", 0.8319, 0.6629, 0.0009], ["Ga", 0.826, 0.1586, 0.998], ["N", 0.1646, 0.6637, 0.0144], ["N", 0.3344, 0.9966, 0.0109], ["N", 0.1655, 0.1588, 0.0123], ["N", 0.3276, 0.4946, 0.013], ["N", 0.4993, 0.8308, 0.0137], ["N", 0.4987, 0.3297, 0.0147], ["N", 0.6666, 0.6648, 0.0134], ["N", 0.8322, 0.9979, 0.0131], ["N", 0.6653, 0.1656, 0.0117], ["N", 0.8322, 0.4964, 0.0127], ["N", 0.0008, 0.8315, 0.0125], ["N", 0.993, 0.324, 0.0128], ["Ga", 0.1664, 0.6668, 0.0534], ["Ga", 0.3337, 0.9999, 0.0517], ["Ga", 0.167, 0.165, 0.0524], ["Ga", 0.3325, 0.4992, 0.053], ["Ga", 0.5002, 0.8335, 0.0532], ["Ga", 0.4999, 0.3323, 0.0532], ["Ga", 0.667, 0.6666, 0.0531], ["Ga", 0.8339, 0.0006, 0.0526], ["Ga", 0.6668, 0.167, 0.0521], ["Ga", 0.8326, 0.4991, 0.0526], ["Ga", 0.0007, 0.8337, 0.0525], ["Ga", 0.9984, 0.3315, 0.0527], ["N", 0.0, 0.5, 0.0659], ["N", 0.1667, 0.8333, 0.0659], ["N", 0.0, 0.0, 0.0659], ["N", 0.1667, 0.3333, 0.0659], ["N", 0.3333, 0.6667, 0.0659], ["N", 0.3333, 0.1667, 0.0659], ["N", 0.5, 0.5, 0.0659], ["N", 0.6667, 0.8333, 0.0659], ["N", 0.5, 0.0, 0.0659], ["N", 0.6667, 0.3333, 0.0659], ["N", 0.8333, 0.6667, 0.0659], ["N", 0.8333, 0.1667, 0.0659], ["Ga", 0.0, 0.5, 0.1058], ["Ga", 0.1667, 0.8333, 0.1058], ["Ga", 0.0, 0.0, 0.1058], ["Ga", 0.1667, 0.3333, 0.1058], ["Ga", 0.3333, 0.6667, 0.1058], ["Ga", 0.3333, 0.1667, 0.1058], ["Ga", 0.5, 0.5, 0.1058], ["Ga", 0.6667, 0.8333, 0.1058], ["Ga", 0.5, 0.0, 0.1058], ["Ga", 0.6667, 0.3333, 0.1058], ["Ga", 0.8333, 0.6667, 0.1058], ["Ga", 0.8333, 0.1667, 0.1058], ["N", 0.1667, 0.6667, 0.1188], ["N", 0.3333, 1.0, 0.1188], ["N", 0.1667, 0.1667, 0.1188], ["N", 0.3333, 0.5, 0.1188], ["N", 0.5, 0.8333, 0.1188], ["N", 0.5, 0.3333, 0.1188], ["N", 0.6667, 0.6667, 0.1188], ["N", 0.8333, 1.0, 0.1188], ["N", 0.6667, 0.1667, 0.1188], ["N", 0.8333, 0.5, 0.1188], ["N", 0.0, 0.8333, 0.1188], ["N", 1.0, 0.3333, 0.1188], ["Ga", 0.1667, 0.6667, 0.1587], ["Ga", 0.3333, 1.0, 0.1587], ["Ga", 0.1667, 0.1667, 0.1587], ["Ga", 0.3333, 0.5, 0.1587], ["Ga", 0.5, 0.8333, 0.1587], ["Ga", 0.5, 0.3333, 0.1587], ["Ga", 0.6667, 0.6667, 0.1587], ["Ga", 0.8333, 1.0, 0.1587], ["Ga", 0.6667, 0.1667, 0.1587], ["Ga", 0.8333, 0.5, 0.1587], ["Ga", 0.0, 0.8333, 0.1587], ["Ga", 1.0, 0.3333, 0.1587], ["N", 0.0, 0.5, 0.1717], ["N", 0.1667, 0.8333, 0.1717], ["N", 0.0, 0.0, 0.1717], ["N", 0.1667, 0.3333, 0.1717], ["N", 0.3333, 0.6667, 0.1717], ["N", 0.3333, 0.1667, 0.1717], ["N", 0.5, 0.5, 0.1717], ["N", 0.6667, 0.8333, 0.1717], ["N", 0.5, 0.0, 0.1717], ["N", 0.6667, 0.3333, 0.1717], ["N", 0.8333, 0.6667, 0.1717], ["N", 0.8333, 0.1667, 0.1717], ["Ga", 0.0, 0.5, 0.2115], ["Ga", 0.1667, 0.8333, 0.2115], ["Ga", 0.0, 0.0, 0.2115], ["Ga", 0.1667, 0.3333, 0.2115], ["Ga", 0.3333, 0.6667, 0.2115], ["Ga", 0.3333, 0.1667, 0.2115], ["Ga", 0.5, 0.5, 0.2115], ["Ga", 0.6667, 0.8333, 0.2115], ["Ga", 0.5, 0.0, 0.2115], ["Ga", 0.6667, 0.3333, 0.2115], ["Ga", 0.8333, 0.6667, 0.2115], ["Ga", 0.8333, 0.1667, 0.2115], ["N", 0.1667, 0.6667, 0.2246], ["N", 0.3333, 1.0, 0.2246], ["N", 0.1667, 0.1667, 0.2246], ["N", 0.3333, 0.5, 0.2246], ["N", 0.5, 0.8333, 0.2246], ["N", 0.5, 0.3333, 0.2246], ["N", 0.6667, 0.6667, 0.2246], ["N", 0.8333, 1.0, 0.2246], ["N", 0.6667, 0.1667, 0.2246], ["N", 0.8333, 0.5, 0.2246], ["N", 0.0, 0.8333, 0.2246], ["N", 1.0, 0.3333, 0.2246], ["H", 0.3333, 1.0, 0.2453], ["H", 0.1667, 0.1667, 0.2453], ["H", 0.3333, 0.5, 0.2453], ["H", 0.5, 0.8333, 0.2453], ["H", 0.6667, 0.6667, 0.2453], ["H", 0.6667, 0.1667, 0.2453], ["H", 0.8333, 0.5, 0.2453], ["H", 0.0, 0.8333, 0.2453], ["H", 1.0, 0.3333, 0.2453], ["O", 0.9962, 0.3317, 0.6499], ["O", 0.179, 0.6861, 0.7127], ["O", 0.0368, 0.343, 0.917], ["O", 0.8872, 0.6175, 0.7148], ["O", 0.0466, 0.5507, 0.6091], ["Si", 0.7417, 0.4826, 0.7234], ["O", 0.1686, 0.6372, 0.9193], ["O", 0.8405, 0.6822, 0.6085], ["O", 0.9752, 0.0983, 0.8632], ["Sn", 0.8531, 0.8423, 0.6349], ["O", 0.5325, 0.5307, 0.6073], ["O", 0.8517, 0.6759, 0.963], ["O", 0.6649, 0.8973, 0.8628], ["Sn", 0.8291, 0.9638, 0.8403], ["O", 0.6427, 0.162, 0.7942], ["O", 0.7554, 0.4001, 0.7507], ["Si", 0.5033, 0.3453, 0.9517], ["O", 0.9823, 0.7883, 0.9166], ["O", 0.5245, 0.8563, 0.9188], ["O", 0.96, 0.6931, 0.7747], ["O", 0.4096, 0.6244, 0.8384], ["O", 0.8277, 0.1001, 0.816], ["O", 0.1446, 0.4762, 0.8626], ["Sn", 0.9867, 0.6361, 0.9413], ["O", 0.3262, 0.784, 0.8647], ["Sn", 0.0517, 0.7174, 0.7379], ["O", 0.8295, 0.8391, 0.7587], ["Si", 0.7609, 0.1195, 0.7889], ["O", 0.7031, 0.9822, 0.7692], ["O", 0.1391, 0.3252, 0.6072], ["O", 0.606, 0.7819, 0.729], ["O", 0.8426, 0.0286, 0.7237], ["O", 0.0957, 0.3107, 0.735], ["Sn", 0.5647, 0.1846, 0.7594], ["O", 0.8503, 0.8192, 0.8227], ["O", 0.8827, 0.4943, 0.912], ["O", 0.8232, 0.1465, 0.6101], ["O", 0.337, 0.4937, 0.6497], ["O", 0.4987, 0.4786, 0.9656], ["Sn", 0.8289, 0.8147, 0.9377], ["O", 0.6792, 0.6826, 0.6504], ["O", 0.0178, 0.4986, 0.964], ["O", 0.9712, 0.9878, 0.9611], ["O", 0.2435, 0.273, 0.8728], ["O", 0.67, 0.833, 0.9635], ["Sn", 0.3433, 0.8273, 0.9386], ["O", 0.0608, 0.5498, 0.7551], ["Sn", 0.9764, 0.151, 0.9366], ["Sn", 0.1709, 0.4914, 0.6305], ["Sn", 0.0049, 0.1664, 0.6333], ["O", 0.4041, 0.1471, 0.6657], ["O", 0.1666, 0.8017, 0.9615], ["Si", 0.1137, 0.1203, 0.879], ["O", 0.3335, 0.1674, 0.609], ["O", 0.3731, 0.3895, 0.7051], ["Sn", 0.6817, 0.5047, 0.6305], ["O", 0.1783, 0.8551, 0.6081], ["Sn", 0.4882, 0.5769, 0.7224], ["O", 0.1279, 0.3038, 0.9635], ["Sn", 0.9041, 0.4792, 0.7834], ["Sn", 0.5308, 0.4085, 0.8033], ["Sn", 0.4833, 0.7545, 0.8737], ["Sn", 0.3372, 0.0257, 0.6315], ["Sn", 0.3826, 0.591, 0.7941], ["O", 0.0586, 0.6719, 0.8666], ["O", 0.7446, 0.511, 0.7999], ["Si", 0.3399, 0.9874, 0.7301], ["O", 0.6729, 0.1567, 0.7263], ["Sn", 0.796, 0.7115, 0.7888], ["O", 0.9552, 0.3832, 0.7044], ["Sn", 0.1757, 0.5086, 0.7272], ["Sn", 0.3498, 0.3218, 0.6676], ["Sn", 0.8886, 0.2209, 0.7312], ["Sn", 0.1871, 0.4858, 0.9434], ["Sn", 0.5518, 0.1632, 0.693], ["O", 0.428, 0.16, 0.7237], ["O", 0.322, 0.6659, 0.9642], ["O", 0.3514, 0.615, 0.7001], ["O", 0.4888, 0.5729, 0.8826], ["O", 0.409, 0.9812, 0.7583], ["O", 0.6996, 0.374, 0.6967], ["O", 0.7917, 0.9726, 0.922], ["O", 0.5764, 0.6117, 0.7905], ["O", 0.5228, 0.9674, 0.9612], ["O", 0.5229, 0.3971, 0.8427], ["O", 0.9984, 0.8279, 0.6544], ["Si", 0.7419, 0.9038, 0.7444], ["O", 0.6902, 0.1677, 0.6637], ["O", 0.8324, 0.0021, 0.6523], ["O", 0.3583, 0.526, 0.9244], ["O", 0.6584, 0.6682, 0.9208], ["O", 0.4129, 0.9467, 0.7035], ["O", 0.1433, 0.9968, 0.8681], ["O", 0.3289, 0.4004, 0.8089], ["O", 0.7945, 0.1164, 0.9594], ["O", 0.5064, 0.8267, 0.6556], ["O", 0.2736, 0.6833, 0.8005], ["O", 0.3399, 0.6494, 0.6088], ["Sn", 0.8599, 0.373, 0.6703], ["O", 0.6794, 0.3545, 0.6088], ["Sn", 0.145, 0.8487, 0.8885], ["O", 0.159, 0.1836, 0.6566], ["Sn", 0.3259, 0.7648, 0.6818], ["O", 0.2588, 0.8626, 0.6562], ["O", 0.8645, 0.5308, 0.6507], ["O", 0.3065, 0.9366, 0.9121], ["O", 0.9838, 0.0024, 0.6089], ["O", 0.3682, 0.199, 0.9618], ["Sn", 0.18, 0.6345, 0.837], ["Si", 0.6554, 0.9492, 0.9437], ["Si", 0.5044, 0.5365, 0.9156], ["O", 0.3498, 0.557, 0.7531], ["O", 0.9959, 0.5034, 0.8184], ["O", 0.8788, 0.2622, 0.7721], ["O", 0.6574, 0.8421, 0.61], ["O", 0.1731, 0.9165, 0.7304], ["O", 0.1517, 0.6091, 0.6594], ["O", 0.6442, 0.3454, 0.962], ["Sn", 0.6621, 0.0095, 0.6352], ["O", 0.5474, 0.4131, 0.6591], ["O", 0.631, 0.5281, 0.7325], ["Sn", 0.0616, 0.7071, 0.6378], ["O", 0.4642, 0.2711, 0.7754], ["Sn", 0.5035, 0.6637, 0.6325], ["Sn", 0.3691, 0.4317, 0.8515], ["Sn", 0.0263, 0.4885, 0.8905], ["O", 0.5022, 0.388, 0.9196], ["O", 0.0839, 0.1028, 0.9114], ["O", 0.5036, 0.0132, 0.6125]]}, "definitions": "The barrier for holes is the channel's valence edge less the insulator's, and that for electrons is the insulator's conduction edge less the channel's. By our own rule, the glass's valence edge passes over one filled level for every 20 anions, which in oxides usually puts it 0.2 to 0.7 eV under the highest, and with nitrogen can put it further. Its conduction edge passes over up to as many empty levels that are spread over fewer than ten atoms.", "run_times": ["r²SCAN and HSE06 on the channel's crystal (4 atoms): 11 s on 16 vCPUs (Intel Xeon).", "melt, quench and vibrations of the glass with PET-MAD, 6 runs (105 atoms): 2,353 to 2,868 s each on 4 vCPUs (AMD EPYC).", "r²SCAN relaxation of the glass in the DFT code, 6 runs (105 atoms): 140 to 431 s each on 16 vCPUs (AMD EPYC, Intel Xeon).", "levels of the glass in the DFT code, once with HSE06 and twice with dielectric-dependent PBE0, 6 runs (105 atoms): 284 to 977 s each on 16 vCPUs (AMD EPYC, Intel Xeon).", "melt and quench of the insulator on the channel with PET-MAD, 10 runs (297 atoms): 939 to 1,932 s each on 16 vCPUs (AMD EPYC).", "r²SCAN relaxation of the stack in the DFT code, 10 runs (387 atoms): 397 to 1,516 s each on 16 vCPUs (Intel Xeon)."]}